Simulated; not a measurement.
{"formula": "ZnSnSbAs", "space_group": "Cc", "property": "point defect", "of": {"defect": "Sb vacancy"}, "method": {"name": "HSE06 supercell at one k-point, with the atoms held where r²SCAN+rVV10 left them after a search in PBEsol, and corrected for its size", "program": "VASP 6.6.1, with our DFT code for the band gap and the permittivities, our DFT code for the step to the valence-band top, and pydefect 0.10.1 for the correction", "known_error": "Seven anion vacancies' levels were 0.5 eV from measured ones on average. Any check of this hybrid's levels against measurement, here or in the notes, used r²SCAN's step from the supercell's highest filled level to the valence-band top. None was repeated with the hybrid's own step, which is used here. That step is calculated in our DFT code, and is taken to be the same in VASP."}, "notes": ["The remaining notes are on the crystal's structure and ground state.", "The ground state's two gaps alone don't show whether spin–orbit coupling has inverted the bands.", "With spin–orbit coupling a gap in r²SCAN+rVV10 is usually too narrow, unless the bands are inverted, so it needn't be nearer the real one than the gap without."], "caution": "Some of these results are doubtful; see the notes after them.", "values": {"host_band_gap_eV": 0.51, "stable_charges": [0, -1], "transition_levels": [{"charges": "0/-1", "above_valence_band_eV": 0.18, "below_conduction_band_eV": 0.34}]}, "structure": {"cell": {"a": 8.575, "b": 8.574, "c": 7.418, "beta": 125.18}, "sites": [["Zn", "4a", 0, 0.1393, 0], ["Sn", "4a", 0.025, 0.3851, 0.5], ["Sb", "4a", 0.1249, 0.1114, 0.7507], ["As", "4a", 0.1498, 0.3632, 0.2494]], "relaxed_in": "r²SCAN+rVV10", "starting_structure": "a calculated one from the Open Quantum Materials Database"}, "ground_state": {"method": "r²SCAN+rVV10", "program": "our DFT code", "energy_above_hull_meV_per_atom": 12, "magnetic_order": "none"}, "notes_on_the_results": {"notes": ["Charges from +3 to −1 were calculated, in a supercell of 48 atoms whose images lie 11.3 Å apart. There, at one mean-value k-point, away from Γ, VASP relaxed 13 defect structures with PBEsol, and then, with r²SCAN+rVV10, the best at each charge that the defect held. A relaxation stops, often at its first step in the second functional, once it is predicted to gain under 4 meV more in the first or 8 meV in the second, and that gain is counted. One that runs out of steps may have up to 50 meV left. The size correction (after Kumagai and Oba) uses a static permittivity of 14.4 to 17.0 by axis, from our DFT code's perturbation theory with r²SCAN. That functional gives this crystal a direct gap of only 0.19 eV, so the permittivity is a rough one, from a coarse k-mesh that avoids the points of high symmetry.", "VASP then ran HSE06 on three of the defect's structures and on the perfect cell, with the atoms held. Those are the states that were stable in r²SCAN or might become so, and the hybrid hasn't tested any other charge. The valence-band top is the perfect cell's highest level, moved by HSE06's own step from its k-point to the true top, and the gap of 0.5 eV is HSE06's by our DFT code. These values leave out spin–orbit coupling, which narrows the ground state's gap by 0.11 eV. The step from the perfect cell's highest filled level to the valence-band top is 0.65 eV, by two HSE06 runs in our DFT code on r²SCAN+rVV10's structures: the perfect supercell at its one k-point, and the crystal's own cell on a k-mesh. Having only one k-point shifts that level, usually downwards through the exact exchange, and counting the step from it cancels that error.", "As the Fermi level rises through the gap, the defect's charge goes from 0 to −1. (0/−1) lies 0.18 eV above the valence-band top and 0.34 eV below the conduction-band bottom. No positive state was found to be stable in the gap (though the crossing (+1/0) lies only 0.08 eV inside the valence band).", "Counting from the valence-band top, the study from r²SCAN+rVV10's energies, in the same gap, has (0/−1) at 0.12 eV.", "At a charge of 0, with one unpaired electron and 61% of the atoms' spin on two Sn, one As and one Sb, its 2 nearest Zn (at first 2.63 Å away) move about 0.4 Å outwards, and its 2 nearest Sn (at first 2.81 Å away) move about 0.45 Å inwards. At a charge of −1, its 2 nearest Zn (at first 2.63 Å away) move about 0.35 Å outwards, and its 2 nearest Sn (at first 2.81 Å away) move about 0.55 Å inwards.", "The remaining notes are on the crystal's structure and ground state.", "In r²SCAN+rVV10, a gap as narrow as this crystal's is often half the real one, or less."]}, "run_times": {"this_property": ["Our DFT code, r²SCAN single point, 2 runs (8 atoms): 11 s (45 k-points) and 29 s (180 k-points) on 4 vCPUs (AMD EPYC).", "Our DFT code, r²SCAN single point with band energies (8 atoms, 5×5×5 k-mesh, bands at 194 k-points): 17 s on 16 vCPUs (AMD EPYC).", "Our DFT code, r²SCAN single point with band energies, 2 runs (8 atoms, 5×5×5 k-mesh): 19 s (bands at 5 k-points) and 26 s (bands at 20 k-points) on 4 vCPUs (AMD EPYC).", "Our DFT code, HSE06 single point with band energies, 2 runs (8 atoms, 75 k-points): 2.2 min (bands at 3 k-points) and 3.0 min (bands at 5 k-points) on 16 vCPUs (AMD EPYC).", "Our DFT code, r²SCAN single point with band energies (8 atoms, 75 k-points, bands at 4 k-points): 13 s on 4 vCPUs (AMD EPYC).", "Our DFT code, r²SCAN DFPT permittivity and Born charges with their ground state (8 atoms, 36 k-points): 1.9 min on 16 vCPUs (AMD EPYC).", "Our DFT code, r²SCAN DFPT Γ-point phonons with their ground state (8 atoms, 36 k-points): 28 s on 16 vCPUs (AMD EPYC).", "pydefect, finite-size charge corrections, 15 runs: 2 to 3 s each on 4 vCPUs, summing to 32 s.", "Our DFT code, HSE06 single point of the perfect supercell for the step to the valence-band top (48 atoms, 1 k-point): 22 s on 16 vCPUs (Intel Xeon).", "Our DFT code, HSE06 single point with band edges for the step to the valence-band top (8 atoms, 100 k-points): 20 s on 16 vCPUs (Intel Xeon).", "Its runs, timed or not, include those on the perfect crystal, and the semilocal search for the defect's structures."]}}